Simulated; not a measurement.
{"formula": "CaZn11", "space_group": "I4_1/amd", "property": "optical response and colour of a metal", "method": {"name": "r²SCAN", "program": "dft", "known_error": "In our tests on 21 metals, its reflectance near 633 nm missed the measured one by 4 percentage points in the median, but by 19 to 28 in copper, TiN and AuAl₂, and in an earlier test by 38 in VN."}, "notes": ["The spectrum is that of independent particles, without local fields or spin–orbit coupling. The free electrons' damping isn't calculated, but taken as 0.1 eV. The transitions between bands are smeared by 0.1 eV, and their lifetimes, which would smooth peaks and dips, are left out.", "A reflectance is a flat surface's at normal incidence, and the colour is that of its mirror reflection in daylight. They and ε are means over polarisations. The film is free-standing and has that mean ε, and the sunlight is AM1.5G. The sphere is far smaller than the wavelength, and a value for a range is a mean over photon energy.", "The lowest plasmon is taken as the first energy at which ε₁ rises through zero with an ε₂ under 2, or under 5 if that zero is sharp. The strongest peak of energy loss can lie far higher. Over 8 eV ε₁ often grazes zero, so the plasmon can be many eV wide, and another zero could have counted. Its energy hasn't been tested against measurement."], "structure": {"origin_choice": 2, "cell": {"a": 10.511, "c": 6.728}, "sites": [["Ca", "4a", 0, 0.75, 0.125], ["Zn", "4b", 0, 0.25, 0.375], ["Zn", "8d", 0, 0, 0.5], ["Zn", "32i", 0.1217, 0.0441, 0.1792]], "relaxed_in": "r²SCAN", "starting_structure": "a calculated one from the Materials Project"}, "values": {"unscreened_plasma_energy_of_free_electrons_eV": 4.34, "least_unscreened_plasma_energy_over_polarisations_eV": 3.99, "polarisation_of_plasmon_and_onset": "across c", "lowest_plasmon_eV": 11.75, "interband_onset_eV": null, "reflectance_percent": {"450 nm": 74, "550 nm": 76, "633 nm": 72, "650 nm": 72}, "permittivity_at_633_nm": {"ε1": -16, "ε2": 49}, "interband_ε2": {"0.5 eV": 56, "0.75 eV": 57, "1 eV": 52, "1.25 eV": 58, "1.5 eV": 59, "2 eV": 47, "3 eV": 15, "5 eV": 3.5}, "plasmonic_quality_−ε1/ε2_at_633_nm": 0.32, "colour_CIELAB": {"L*": 89, "a*": -2, "b*": 0, "C*": 2}, "sunlight_absorbed_by_an_opaque_piece_percent": 29, "daylight_through_a_10_nm_film_percent": 9, "width_of_hyperbolic_range_eV": 0.0, "absorption_of_a_small_sphere_in_water_um2_per_um3": {"400 to 700 nm": 7.5, "700 to 1350 nm": 2.5}, "mean_interband_ε2_from_800_to_2500_nm": 56}, "ground_state": {"method": "r²SCAN", "program": "dft", "energy_above_hull_meV_per_atom": 3, "magnetic_order": "none"}, "notes_on_the_results": {"notes": ["The free electrons' plasma energy is 4.34 eV (4.5 across c and 4.0 along c). The plasmon is given for light polarised across c, where the crystal conducts best. That polarisation's ε₁ first rises through zero at 0.89 eV, but with an ε₂ of 52 that is too damped to count as a plasmon. The lowest zero that is sharp, or has little loss, is the plasmon at 11.75 eV.", "For light polarised across c, the ε₂ of the transitions between bands is already over 1 at 0.3 eV, the lowest energy that is looked at, so no onset is given. A clear window, in which it stays under 1 just above the plasmon, is looked for only where the plasmon lies under 5 eV.", "At 633 nm, depending on the polarisation, it reflects 71% across c and 75% along c, a contrast of 5 points by the unrounded values.", "The absorption of a small sphere of it in water has no strong, clear peak between 0.5 and 5 eV, but rises to 85 μm² per μm³ by 5 eV. The sphere's plasmon needs ε₁ near −3.5 and a small ε₂.", "From 0.52 eV to 0.88 eV, ε₁ is negative for one polarisation and positive for another. But to count as hyperbolic it has to be larger in size than ε₂ in both, and no such range is 0.05 eV wide. Within that stretch it comes nearest at 0.55 eV, where ε is −15 + 79i across c and 8.8 + 47i along c."]}, "run_times": {"this_property": ["r²SCAN single point with independent-particle optics (24 atoms, 160 k-points, 122 empty bands): 63 min on 4 vCPUs (AMD EPYC)."]}}